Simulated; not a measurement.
{"formula": "K3Na3CdBr8", "space_group": "R-3m", "property": "refractive index and optical absorption", "method": {"name": "r²SCAN+rVV10 by independent particles, moved to HSE06's gap, without excitons, local fields, phonons or spin–orbit coupling", "program": "dft", "known_error": "In our tests on 54 crystals with direct gaps over 1.2 eV, it missed the refractive index measured below the gap by 3% on average, while Abbe numbers were about a quarter too high, and absorption near the edge was often only half the measured."}, "notes": ["The onsets rest on HSE06's gap, which is too narrow in such halides, and leave out excitons, which lower a real edge and so take back part of that error. In our tests on five, that gap lay from 1.5 eV under the measured edge of absorption to 0.3 above it.", "The remaining notes are on the crystal's structure and ground state.", "The gap of a halide in r²SCAN+rVV10 is typically 25 to 35% too narrow, by our tests."], "structure": {"cell": {"a": 8.537, "c": 22.303}, "sites": [["K", "9d", 0.5, 0, 0.5], ["Na", "9e", 0.5, 0, 0], ["Cd", "3a", 0, 0, 0], ["Br", "6c", 0, 0, 0.2593], ["Br", "18h", 0.158, 0.842, 0.0702]], "relaxed_in": "r²SCAN+rVV10", "starting_structure": "a calculated one from the Alexandria database"}, "values": {"refractive_index_at_long_wavelengths": 1.69, "electronic_permittivity": 2.85, "refractive_index_at_589_nm": 1.72, "birefringence_at_long_wavelengths": 0.0, "birefringence_at_589_nm": 0.0, "abbe_number": 33, "onset_of_direct_absorption_at_1_per_μm_eV": 4.74, "onset_above_band_gap_eV": 0.14, "onset_of_direct_absorption_at_10_per_μm_eV": 5.44, "direct_absorption_at_589_nm_per_μm": 0, "efficiency_of_an_ideal_solar_cell_0.5_μm_thick_by_direct_absorption_percent": 0.0}, "ground_state": {"method": "r²SCAN+rVV10", "program": "dft", "energy_above_hull_meV_per_atom": 22, "magnetic_order": "none"}, "notes_on_the_results": {"notes": ["Every transition is moved up by 0.67 eV, which makes the least direct gap 4.62 eV, as in HSE06. The band gap in HSE06 is 4.60 eV, and without phonons nothing is absorbed between the two.", "The transition across r²SCAN+rVV10's least direct gap, at Γ, is forbidden or nearly so: its Kane energy 2|p|²/m is under 0.01 eV. The first transition at that point whose mean Kane energy is 1 eV or more lies 0.09 eV higher.", "Some polarisation reaches 1 per μm at 4.72 eV, and at 4.83 eV all of them do, a spread of 0.10 eV. By axis, it is first reached at 4.72 eV across c and 4.83 eV along c.", "Up to 12 eV, the mean ε₂, smoothed by 0.1 eV, has peaks of 1.1 at 5.8 eV, 4.4 at 8.6 eV and 4.3 at 11.0 eV."]}, "run_times": {"this_property": ["HSE06 single point with band energies (15 atoms, 16 k-points, bands at 2 k-points): 15 s on 16 vCPUs (AMD EPYC).", "r²SCAN+rVV10 single point with independent-particle optics (15 atoms, 50 k-points, 147 bands, k·p interpolation between the k-points): 95 s on 4 vCPUs (Intel Xeon).", "r²SCAN+rVV10 single point with independent-particle optics (15 atoms, 50 k-points, 1 k-point for the optics, 40 empty bands): 53 s on 4 vCPUs (Intel Xeon).", "Together these used 14 vCPU-minutes."]}}